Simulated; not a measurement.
{"formula": "MgZnSe2", "space_group": "Cm", "property": "point defect", "of": {"defect": "Al on Mg's site", "site": ["Mg", "2a", 0.2461, 0, 0.7402]}, "method": {"name": "HSE06 supercell at one k-point, with the atoms held where r²SCAN+rVV10 left them after a search in PBEsol, and corrected for its size", "program": "VASP 6.6.1, with our DFT code for the band gap and the permittivities, and pydefect 0.10.1 for the correction", "known_error": "Twenty donors' levels were 0.13 eV from measured ones on average, but the eight deeper than 0.1 eV were 0.3 off and the worst 1.2."}, "notes": ["Charges from +1 to −1 were calculated, in a supercell of 48 atoms whose images lie 10.8 Å apart. There, at one mean-value k-point, away from Γ, VASP relaxed eleven defect structures with PBEsol, and then, with r²SCAN+rVV10, the best at each charge that the defect held. A relaxation stops, often at its first step in the second functional, once it is predicted to gain under 4 meV more in the first or 8 meV in the second, and that gain is counted. One that runs out of steps may have up to 50 meV left. The size correction (after Kumagai and Oba) uses a static permittivity of 7.8 to 8.1 by axis. Of two sites it is on the one that is lowest at a charge of +1, by 0.01 eV in PBEsol. Its other charges were started only there, and on another site its levels may differ.", "Only the nearest neighbours are listed, so longer bonds may be left out.", "The remaining notes are on the crystal's structure and ground state.", "The gap in r²SCAN+rVV10 is typically 20 to 30% too narrow, by our tests."], "caution": "Some of these results are doubtful; see the notes after them.", "structure": {"cell": {"a": 13.558, "b": 4.078, "c": 7.106, "beta": 99.82}, "sites": [["Mg", "2a", 0, 0, 0], ["Mg", "2a", 0.2461, 0, 0.7402], ["Zn", "2a", 0.4944, 0, 0.492], ["Zn", "2a", 0.7483, 0, 0.2495], ["Se", "2a", 0.1913, 0, 0.0683], ["Se", "2a", 0.4371, 0, 0.8005], ["Se", "2a", 0.6781, 0, 0.5452], ["Se", "2a", 0.932, 0, 0.3161]], "relaxed_in": "r²SCAN+rVV10", "starting_structure": "a calculated one from the Alexandria database"}, "values": {"host_band_gap_eV": 3.0, "stable_charges": [1, 0], "transition_levels": [{"charges": "+1/0", "above_valence_band_eV": 2.96, "below_conduction_band_eV": 0.04, "kind": "shallow donor"}]}, "ground_state": {"method": "r²SCAN+rVV10", "program": "our DFT code", "energy_above_hull_meV_per_atom": 26, "magnetic_order": "none"}, "notes_on_the_results": {"notes": ["VASP then ran HSE06 on two of the defect's structures and on the perfect cell, with the atoms held. Those are the states that were stable in r²SCAN or might become so, and the hybrid hasn't tested any other charge. The valence-band top is the perfect cell's highest level, moved by r²SCAN's step from its k-point to the true top, and the gap of 3.0 eV is HSE06's by our DFT code.", "As the Fermi level rises through the gap, the defect's charge goes from +1 to 0. (+1/0) is shallow: no deeper state of its electron was found, and a hydrogen-like model with a calculated band mass of 0.18 free-electron masses binds it by roughly 0.039 eV. No negative state was found to be stable in the gap.", "Counting from the valence-band top, the study from r²SCAN+rVV10's energies, in the same gap, has (+1/0) shallow, about 0.039 eV from the conduction-band bottom by a hydrogen-like model.", "At a charge of +1, it has 4 Se at 2.42 Å, where Mg had 4 Se at 2.55 Å.", "In HSE06 some of the charge is in a band at a charge of 0, so that state is left out.", "These further numbers aren't settled. A state at a charge of 0 isn't counted, since some of the charge is in a band. If it is counted, then by HSE06's own states, at +1 and 0, (+1/0) lies 0.43 eV inside the conduction band. The energy of so spread an electron depends on the cell. At its one k-point, the perfect crystal's lowest empty level lies 0.93 eV above the conduction-band bottom, and the electron gains up to 0.11 eV by exchange with itself.", "A shallow level's depth isn't the hybrid's own, since the model takes its mass and permittivity from the study in r²SCAN. HSE06 often makes so wide a gap too narrow, by a few tenths of an eV or, in the widest, by over 2 eV, so levels may lie further from one edge or both than is given, and one just inside the true gap may be missed.", "Another form of this crystal is 2 meV per atom lower, so this one may be unstable to a distortion that this supercell can't hold."]}, "run_times": {"this_property": ["Our DFT code, r²SCAN single point, 2 runs (8 atoms): 10 s (60 k-points) and 20 s (225 k-points) on 4 vCPUs (AMD EPYC).", "Our DFT code, r²SCAN single point with band energies, 3 runs (8 atoms): from 9 s (60 k-points, bands at 5 k-points) to 26 s (96 k-points, bands at 4 k-points) on 4 vCPUs, summing to 60 s.", "Our DFT code, HSE06 single point (8 atoms, 64 k-points): 33 s on 16 vCPUs (AMD EPYC).", "Our DFT code, r²SCAN DFPT Γ-point phonons, permittivity and Born charges with their ground state (8 atoms, 80 k-points, further k-points of its own for the field's response): 43 s on 16 vCPUs (AMD EPYC).", "pydefect, finite-size charge corrections, 11 runs: 2 to 3 s each on 4 vCPUs, summing to 26 s.", "Its runs, timed or not, include those on the perfect crystal, and the semilocal search for the defect's structures."]}}